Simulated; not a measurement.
{"formula": "C6H10N4O8S2Zn", "space_group": "P-1", "property": "electronic permittivity and Born charges", "method": {"name": "HSE06 perturbation theory, with the ions held, on the structure from r²SCAN+rVV10", "program": "dft", "known_error": "In our tests of HSE06 on 19 crystals without moments, the electronic permittivity was typically 2% from the measured one, and at worst 35% too low, but no tested crystal was molecular or hydrogen-bonded."}, "notes": ["The indices and the reflectance, at normal incidence, hold well below the gap and above the vibrations, and the polarisability is by Clausius and Mossotti's relation. A single permittivity is a mean over directions, and the single index and the reflectance follow from the mean electronic permittivity. The principal indices are listed lowest first, and the birefringence is their spread.", "Tensors have x along a and y in the plane of a and b, and a Born tensor is that of the atom at its site's listed position, with a row for each direction of the field. An element's sites are numbered in the structure's order.", "The structure's stability wasn't tested in HSE06.", "The remaining notes are on the crystal's structure and ground state.", "The gap in r²SCAN+rVV10 is typically 20 to 30% too narrow, by our tests."], "values": {"electronic_permittivity": 2.58, "refractive_index": 1.61, "principal_refractive_indices": [1.525, 1.615, 1.679], "birefringence": 0.154, "reflectance_below_the_gap": 0.054, "electronic_polarisability_Å3_per_formula_unit": 24.8, "electronic_permittivity_tensor": [[2.39, 0.13, -0.04], [0.13, 2.7, 0.12], [-0.04, 0.12, 2.66]], "born_charges_e": [{"site": "Zn", "mean": 2.47, "tensor": [[2.4, -0.04, 0.11], [-0.13, 2.09, 0.43], [0.39, 0.05, 2.93]]}, {"site": "C1", "mean": 0.23, "tensor": [[0.01, -0.04, -0.01], [0.01, 0.19, 0.17], [-0.01, 0.24, 0.49]]}, {"site": "C2", "mean": -0.6, "tensor": [[-0.45, -0.11, 0.02], [-0.16, -0.71, -0.08], [0.01, -0.08, -0.64]]}, {"site": "C3", "mean": 0.2, "tensor": [[0.12, 0.23, 0.04], [0.2, 0.61, 0.05], [0.02, 0, -0.12]]}, {"site": "O1", "mean": -1.15, "tensor": [[-1.37, -0.13, 0.03], [-0.09, -1.11, 0.06], [0.02, 0.1, -0.99]]}, {"site": "O2", "mean": -1.56, "tensor": [[-1.65, -0.57, 0.36], [-0.62, -1.83, 0.61], [0.29, 0.3, -1.21]]}, {"site": "O3", "mean": -1.54, "tensor": [[-1.5, 0.3, -0.57], [0.18, -1.03, 0.1], [-0.54, 0.23, -2.08]]}, {"site": "O4", "mean": -1.5, "tensor": [[-2.02, 0.56, 0.19], [0.56, -1.43, -0.15], [0.26, -0.18, -1.05]]}, {"site": "N1", "mean": -0.62, "tensor": [[-0.34, 0.03, -0.09], [0.06, -0.59, -0.6], [-0.04, -0.47, -0.93]]}, {"site": "N2", "mean": -0.49, "tensor": [[-0.3, -0.3, -0.06], [-0.32, -1.17, -0.02], [-0.06, -0.09, 0.01]]}, {"site": "H1", "mean": 0.56, "tensor": [[0.74, 0.06, 0.2], [0.07, 0.48, -0.05], [0.15, -0.02, 0.47]]}, {"site": "H2", "mean": 0.21, "tensor": [[0.18, -0.02, -0.01], [-0.02, 0.24, 0.01], [-0.01, -0.01, 0.22]]}, {"site": "H3", "mean": 0.7, "tensor": [[1.28, -0.01, -0.2], [-0.09, 0.41, 0], [-0.2, -0.03, 0.4]]}, {"site": "H4", "mean": 0.66, "tensor": [[0.46, 0.25, -0.05], [0.17, 1.25, -0.26], [-0.02, -0.17, 0.28]]}, {"site": "H5", "mean": 0.24, "tensor": [[0.23, -0.05, -0.05], [-0.03, 0.14, 0.05], [-0.04, 0.05, 0.35]]}, {"site": "S", "mean": 3.41, "tensor": [[3.41, -0.19, 0.15], [0.16, 3.5, -0.1], [-0.02, 0.1, 3.32]]}]}, "structure": {"cell": {"a": 7.04, "b": 7.286, "c": 7.344, "alpha": 61.26, "beta": 67.01, "gamma": 71.6}, "sites": [["Zn", "1a", 0, 0, 0], ["C", "2i", 0.1872, 0.8226, 0.6466], ["C", "2i", 0.2852, 0.8785, 0.4246], ["C", "2i", 0.3196, 0.085, 0.341], ["O", "2i", 0.0502, 0.3111, 0.8734], ["O", "2i", 0.194, 0.5762, 0.4044], ["O", "2i", 0.2922, 0.8866, 0.0702], ["O", "2i", 0.444, 0.3674, 0.7607], ["N", "2i", 0.1631, 0.9837, 0.6958], ["N", "2i", 0.2461, 0.1402, 0.5082], ["H", "2i", -0.0037, 0.3979, 0.7488], ["H", "2i", 0.1323, 0.6773, 0.7713], ["H", "2i", 0.198, 0.3256, 0.827], ["H", "2i", 0.2405, 0.2861, 0.4995], ["H", "2i", 0.3901, 0.1909, 0.1781], ["S", "2i", 0.338, 0.7318, 0.2756]], "relaxed_in": "r²SCAN+rVV10", "starting_structure": "a measured one from the Crystallography Open Database"}, "ground_state": {"method": "r²SCAN+rVV10", "program": "dft", "energy_above_hull_meV_per_atom": 205, "magnetic_order": "none"}, "run_times": {"this_property": ["HSE06 single point (31 atoms, 8 k-points): 7 s on 16 vCPUs (AMD EPYC).", "HSE06 DFPT permittivity and Born charges with their ground state (31 atoms, 8 k-points, further k-points of its own for the field's response): 46 s on 16 vCPUs (AMD EPYC).", "Together these used 14 vCPU-minutes."]}}